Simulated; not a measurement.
{"formula": "Mn2VSe4", "space_group": "C2/m", "property": "electric field gradients and quadrupole couplings", "method": {"name": "r²SCAN", "program": "dft", "known_error": "In our tests on 74 crystals, none a known magnet or with a U, 83 quadrupole couplings lay typically 10% from the measured ones, but small ones can be far off, and in four salts with nearly degenerate d orbitals Fe's Mössbauer splittings were mostly 1.6 to 3 times too large."}, "notes": ["The gradients are for atoms at rest. Vzz is the tensor's principal value of largest size. A coupling is the size of eQVzz/h, for the isotope's tabulated quadrupole moment Q (Stone, IAEA, INDC(NDS)-0833, 2021). A site's number counts its element's sites in the structure's order.", "The gradients are those of the magnetic state, whose order, uneven filling of the orbitals or slight distortion can give a site a gradient or an asymmetry that the structure's symmetry forbids. Where it makes a site's atoms differ, the largest is given. An NQR line leaves out the hyperfine field of that order, which would split it.", "The remaining notes are on the crystal's structure and ground state.", "Without a U, r²SCAN can turn an insulating sulfide or selenide with moments into a metal, as r²SCAN did GaV₄S₈ in our tests, though most such metals had no gap in HSE06 either.", "r²SCAN can give a metal moments that are too large, or that the real one lacks, and can choose the wrong order."], "caution": "Some of these results are doubtful; see the notes after them.", "values": {"sites": {"Mn": {"Vzz_1e21_V_per_m2": -0.38, "asymmetry": 0.14, "isotope": "55Mn", "quadrupole_coupling_size_MHz": 3.04, "highest_NQR_line_MHz": 0.907}, "V": {"Vzz_1e21_V_per_m2": 1.84, "asymmetry": 0.6, "Vzz_axis": "at 14° to its shortest bond (to Se)", "isotope": "51V", "quadrupole_coupling_size_MHz": 2.32, "highest_NQR_line_MHz": 0.478}, "Se1": {"Vzz_1e21_V_per_m2": 6.21, "asymmetry": 0.02}, "Se2": {"Vzz_1e21_V_per_m2": -4.69, "asymmetry": 0.02}}}, "structure": {"cell": {"a": 13.185, "b": 3.768, "c": 6.48, "beta": 117.35}, "sites": [["Mn", "4i", 0.268, 0, 0.289], ["V", "2a", 0, 0, 0], ["Se", "4i", 0.1136, 0, 0.4404], ["Se", "4i", 0.3683, 0, 0.0218]], "relaxed_in": "r²SCAN", "starting_structure": "a calculated one from the Alexandria database"}, "ground_state": {"method": "r²SCAN", "program": "dft", "energy_above_hull_meV_per_atom": 33, "magnetic_order": "ferromagnetic"}, "notes_on_the_results": {"notes": ["By Löwdin's projections, V's d orbitals hold 3.73 electrons, and dxy + dx²−y² − (dxz + dyz)/2 − dz² is +0.18, with z along the axis of Vzz. These counts move charge from anions to cations, so they compare only between sites with like neighbours, and to about 0.03 electron. A positive imbalance makes Vzz more positive, but uneven p orbitals, which aren't counted, often outweigh it.", "At Mn, Se1 and Se2, a coarser mesh of k-points may change the gradient by up to a quarter, or by 0.04 × 10²¹ V/m² where it is small."]}, "run_times": {"this_property": ["r²SCAN single point with electric field gradients, 2 runs (7 atoms, spin-polarised): 86 s (1,536 k-points) and 2.8 min (3,000 k-points) on 16 vCPUs (AMD EPYC).", "r²SCAN single point (7 atoms, 648 k-points, spin-polarised): 49 s on 16 vCPUs (AMD EPYC).", "Together these used 80 vCPU-minutes."]}}